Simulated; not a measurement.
{"material": "amorphous Si₆₄P₂₀B₉Al₇ oxide", "nominal_atomic_percent": {"Al": 2.32, "B": 2.98, "O": 66.89, "P": 6.62, "Si": 21.19}, "how_its_cells_were_made": "The learned potential PET-MAD-S 1.6 cooled 6 melts of about 100 atoms (starting temperature 4200 to 4500 K) at 120 K/ps, with its pressure corrected to DFT's, to 45% of their starting temperature, and then to 300 K in a few ps. VASP, in r²SCAN+rVV10 without spin, then relaxed each glass's atoms and volume at 0 K. Springs kept the hot anions from pairing. So fast a quench leaves more disorder than a real glass has, and the composition may really crystallise or unmix.", "cell": "Number 6 of 6. One cell's values scatter about the glass's.", "atoms_in_the_cell": {"Al": 2, "B": 3, "O": 67, "P": 7, "Si": 21}, "structure": {"method": "A learned potential's quench, last relaxed in r²SCAN+rVV10 by our DFT code.", "cubic_cell_side_angstrom": 11.396, "positions_angstrom": {"Al": [[1.18, 9.84, 9.24], [10.51, 4.13, 5.36]], "B": [[3.33, 8.5, 10.38], [0.98, 8.84, 4.01], [3.83, 10.67, 0.17]], "O": [[11.18, 9.98, 10.21], [1.38, 9.08, 5.3], [2.05, 4.75, 2.39], [10.2, 2.83, 4.25], [2.8, 2.27, 1.51], [8.14, 10.13, 6.17], [0.09, 1.65, 8.5], [2.59, 2.78, 4.28], [3.75, 2.84, 10.38], [0.24, 6.36, 1.59], [6.27, 10.66, 10.51], [4.66, 4.03, 8.11], [2.51, 10.99, 6.6], [0.14, 11.25, 5.66], [4.63, 10.97, 8.23], [4.11, 9.75, 10.53], [1.09, 4.02, 8.84], [8.01, 1.04, 10.12], [8.81, 6.28, 11.07], [5.84, 1.96, 9.06], [6.2, 5.87, 10.29], [5.33, 2.74, 1.1], [7.35, 0.3, 1.12], [4.55, 5.24, 0.83], [0.69, 9.58, 7.57], [1.44, 9.54, 2.96], [3.85, 7.39, 10.97], [10.97, 4.07, 2.22], [4.21, 0.55, 0.05], [6.95, 10.01, 8.31], [11.18, 6.2, 9.89], [2.2, 11.23, 9.24], [9.37, 10.54, 8.34], [9.65, 1.92, 1.91], [4.82, 6.92, 4.18], [7.74, 0.84, 7.49], [3.43, 1.78, 7.95], [9.04, 5.68, 8.49], [9.64, 6.44, 3.01], [5.43, 4.46, 3.15], [10.29, 8.48, 1.59], [10.18, 3.82, 9.9], [7.15, 4.68, 1.08], [3.12, 4.68, 6.06], [8.64, 10.18, 10.89], [3.98, 9.41, 3.6], [2.81, 0.39, 3.29], [6.8, 7.81, 6.75], [5.17, 8.47, 8.78], [3.19, 10.13, 1.22], [0.62, 1.85, 2.83], [4.46, 8.69, 6.12], [0.71, 4.66, 5.02], [9.32, 5.33, 5.42], [0.15, 7.75, 3.75], [9.41, 8.17, 9.34], [1.36, 2.82, 6.63], [8.08, 3.18, 8.43], [6.44, 9.03, 4.46], [4.53, 6.45, 7.44], [0.9, 4.45, 0.14], [8.81, 7.91, 5.04], [7.27, 6.09, 3.96], [5.68, 4.87, 5.71], [6.36, 7.18, 0.84], [2.17, 8.51, 9.78], [10.5, 3.7, 7.27]], "P": [[0.79, 4.88, 1.67], [7.56, 11.28, 11.15], [10.61, 2.55, 2.79], [1.08, 10.32, 6.28], [8.05, 10.72, 7.59], [10.74, 7.39, 2.43], [0.49, 2.89, 7.88]], "Si": [[1.99, 3.79, 5.39], [5.77, 5.58, 4.25], [5.25, 7.86, 7.29], [8.77, 6.41, 4.41], [9.37, 4.1, 8.52], [2.23, 1.88, 2.98], [5.46, 10.02, 9.24], [4.38, 2.66, 8.9], [7.39, 1.78, 8.82], [0.18, 4.64, 10.11], [9.71, 9.71, 9.77], [7.31, 6.0, 0.14], [4.89, 8.51, 4.55], [4.51, 4.97, 6.82], [3.14, 0.18, 8.01], [9.61, 6.64, 9.7], [5.09, 6.51, 11.37], [7.54, 8.7, 5.59], [2.87, 10.26, 2.8], [4.0, 2.12, 0.43], [5.63, 4.25, 1.56]]}}, "density": {"method": "The volume that VASP's r²SCAN+rVV10 gave after the learned potential's quench.", "known_error": "It was 4% from the measured density (root mean square) in 45 oxide glasses and dense films.", "g_per_cm3": 2.2}, "thermal_conductivity": {"method": "Calculated by the harmonic theory of Allen and Feldman, in r²SCAN+rVV10 without spin, by our plane-wave PAW DFT code. That relaxed the cell's atoms again at its volume, to 0.003 eV/Å, and found its force constants by perturbation theory, at 500 eV and Γ. They were interpolated to 4×4×4 wavevectors, with the long-ranged forces of the Born charges. A mode's diffusivity sums its couplings to the others by the heat flux, and we gave that sum's delta function a Gaussian's standard deviation of 1.6 meV, which is four spacings of the lower half of the modes. The modes have Bose–Einstein statistics, and the structure is frozen at every temperature. Anharmonicity, the long free paths of sound waves, any electrons' heat and a film's interfaces are left out.", "known_error": "It usually reads low, and it failed its check on films. For about 55 bulk oxide glasses at room temperature, it gave a median 0.8 of the measured value, and 0.65 to 1.1 for eight in ten. About a quarter of those were measured as diffusivities, which we multiplied by our own heat capacities. For 19 oxide and nitride films the median was 0.8 too, but that range was 0.5 to 1.6, and it predicted the changes between one laboratory's films no better than assuming none. In–Zn and In–Ga–Zn oxides read 0.45 to 0.75, and no oxide of Hf or Zr could be checked. Other temperatures are nearly unchecked, and the cold values can be much lower still, as Si₃N₄'s was at 100 K.", "at_300_k_w_per_m_k": 0.677, "along_x_y_and_z_at_300_k_w_per_m_k": [0.666, 0.73, 0.636], "by_temperature_w_per_m_k": {"100 K": 0.343, "150 K": 0.467, "200 K": 0.557, "250 K": 0.625, "300 K": 0.677, "400 K": 0.751, "500 K": 0.799, "600 K": 0.83}}, "dielectric_response": {"method": "Perturbation theory in r²SCAN+rVV10 by our DFT code, on a shifted 2×2×2 mesh, with the ions' part from the harmonic modes at Γ. One soft mode can dominate that part in a cell.", "known_error": "These weren't themselves checked against measurements. In 356 oxide cells both constants were a median 2% above those of a method in VASP, whose static constant erred by about 25% against measured oxides. That one was 1.6 to 1.8 times too high for five of nine films with much La or Zr, and only 0.4 to 0.6 of the four highest measured constants, those of Nb₂O₅, SrTa₂O₆, LaLuO₃ and a bismuth borate.", "electronic_dielectric_constant": 2.15, "static_dielectric_constant": 3.89, "mean_born_charges_e": {"Al": 2.61, "B": 2.35, "O": -1.53, "P": 3.33, "Si": 3.19}}, "run_times": ["r²SCAN+rVV10 relaxation, perturbation theory with a field and Allen–Feldman sums in our DFT code (100 atoms): 390 s on 16 vCPUs (AMD EPYC)."]}